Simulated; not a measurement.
{"formula": "K2CdGeBr6", "space_group": "R3", "property": "relaxed structure and formation energy", "method": {"name": "r²SCAN+rVV10", "program": "dft"}, "notes": ["The hull is built from a list of measured and predicted phases of these elements, in the same method. Most of those were relaxed by a learned potential and then loosely by DFT, which in a few left the potential's cell as it was.", "A label such as K1 counts that element's sites, in the structure's order.", "The formation energy is relative to bcc K, hcp Cd, diamond Ge and solid Br₂.", "Our list of phases has no other structure of this formula, so none was compared.", "The gap of a halide in r²SCAN+rVV10 is typically 25 to 35% too narrow, by our tests."], "values": {"formation_energy_eV_per_atom": -1.259, "energy_above_hull_meV_per_atom": 45, "cohesive_energy_eV_per_atom": 2.87, "band_gap_eV": 2.01, "gap_is_direct": false, "least_direct_gap_eV": 2.6, "density_g_per_cm3": 3.94, "volume_Å3_per_atom": 31.33, "magnetic_order": "none", "dimensions_of_bonding": 3, "is_polar": true, "nearest_neighbours_Å": {"Cd–Br": 2.74, "Ge–Br": 2.75, "K–Br": 3.24}, "neighbours": {"K1": "9 Br (3 at 3.25, 3 at 3.57 and 3 at 4.09 Å) [3 more Br at 4.47 Å]", "K2": "9 Br (3 at 3.24, 3 at 3.57 and 3 at 4.10 Å) [3 more Br at 4.47 Å]", "Cd": "6 Br (3 at 2.74 and 3 at 2.78 Å) [CdBr₆ octahedron, angles 88 to 94°]", "Ge": "6 Br (3 at 2.75 and 3 at 2.79 Å) [GeBr₆ octahedron, angles 87 to 94°]", "Br1": "1 Cd at 2.74 Å, 1 Ge at 2.79 Å (Cd–Br–Ge 154°) and 3 K (1 at 3.24, 1 at 3.57 and 1 at 4.09 Å)", "Br2": "1 Ge at 2.75 Å, 1 Cd at 2.78 Å (Ge–Br–Cd 154°) and 3 K (1 at 3.25, 1 at 3.57 and 1 at 4.10 Å)"}, "lowest_mixture_of_other_formulas": [{"formula": "K3Ge2Br7", "space_group": "P2_1/c", "share_of_atoms": 0.6, "formation_energy_eV_per_atom": -1.308, "structure_is_by_analogy": true}, {"formula": "KCdBr3", "space_group": "Pnma", "share_of_atoms": 0.25, "formation_energy_eV_per_atom": -1.446, "structure_is_by_analogy": true}, {"formula": "CdBr2", "space_group": "P6_3mc", "share_of_atoms": 0.15, "formation_energy_eV_per_atom": -1.048, "structure_is_from": "the Materials Project"}], "energy_above_that_mixture_meV_per_atom": 45}, "structure": {"cell": {"a": 7.693, "c": 18.343}, "sites": [["K", "3a", 0, 0, 0], ["K", "3a", 0, 0, 0.4998], ["Cd", "3a", 0, 0, 0.7362], ["Ge", "3a", 0, 0, 0.2362], ["Br", "9b", 0.0874, 0.3354, 0.8162], ["Br", "9b", 0.0891, 0.7516, 0.3162]], "relaxed_in": "r²SCAN+rVV10", "before_relaxation": {"source": "a calculated one from the Alexandria database", "space_group": "R3", "cell": {"a": 7.776, "c": 19.12}, "sites": [["K", "3a", 0, 0, 0], ["K", "3a", 0, 0, 0.4989], ["Cd", "3a", 0, 0, 0.728], ["Ge", "3a", 0, 0, 0.2279], ["Br", "9b", 0.0882, 0.3378, 0.8042], ["Br", "9b", 0.0906, 0.753, 0.3044]]}}, "notes_on_the_results": {"notes": ["DFT reaches this structure both by itself and after a learned potential has taken the relaxation's first steps. No distortion of lower symmetry was looked for, except any that an order of spins or orbitals brings, so the crystal may be unstable against one.", "Through its 6 Br, Cd shares corners with 6 Ge. Through its 6 Br, Ge shares corners with 6 Cd. That count leaves out K.", "No moments survive from a start with parallel spins.", "The band gap is indirect, from the zone-boundary point k = (0, 0.5, 1) to the zone-boundary point k = (0.5, 0, 0.5). The least direct gap lies at the zone-boundary point k = (0.5, 0, 0.5). Here k is in the reciprocal axes of the conventional cell."], "on_the_method": {"known_error": "On compounds with a large volume per atom in our tests, it missed measured formation enthalpies by 0.06 eV per atom and volumes by 1.7% on average. Its competing phases and elements may have used any of our builds. Put on one zero, their energies agreed within 0.13 meV per atom in nine of ten, but about one magnetic run in fifty ended in another state."}}, "run_times": {"relaxation_and_ground_state": ["The learned potential PET-MAD, first guess at the structure, which DFT may not use (10 atoms): 13 s on 4 vCPUs (Intel Xeon).", "r²SCAN+rVV10 single point, 3 runs (10 atoms): from 14 s (3×3×3 k-mesh, spin-polarised) to 15 s (5×5×5 k-mesh) on 4 vCPUs (Intel Xeon), summing to 44 s.", "r²SCAN+rVV10 relaxation, 2 runs (10 atoms): 18 s (16 k-points, 6 steps) and 27 s (3×3×3 k-mesh, 8 steps) on 4 vCPUs (Intel Xeon).", "r²SCAN+rVV10 single point with band energies, 2 runs (10 atoms, 3×3×3 k-mesh): 10 s (bands at 14 k-points) and 21 s (bands at 42 k-points) on 4 vCPUs (Intel Xeon).", "Together these used 8.9 vCPU-minutes."]}}